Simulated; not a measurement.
{"formula": "Ba5(PO4)3F", "space_group": "P6_3/m", "property": "elastic stiffness", "method": {"name": "r²SCAN, from the stresses under strains of about 1% with the atoms relaxed, at 0 K", "program": "dft", "known_error": "In our tests of r²SCAN on semiconductors and insulators without moments, the bulk modulus was typically 6% from the measured one (167 crystals), and the shear modulus 4%, mostly too high (57)."}, "notes": ["The constants are the independent ones, in Voigt's notation, with x along a and y in the plane of a and b.", "The first three moduli are a polycrystal's, as Hill's means of Reuss's and Voigt's bounds, and they give the sound speeds and the Debye temperature. The hydrostatic bulk modulus is a single crystal's, in the limit of zero pressure. The minimum conductivity is Cahill's estimate of what vibrations alone would carry in the same solid fully disordered, at high temperature, and isn't the crystal's.", "An elastically stable crystal can still have unstable vibrations.", "The remaining notes are on the crystal's structure and ground state.", "The gap in r²SCAN is typically 20 to 30% too narrow, by our tests."], "values": {"bulk_modulus_GPa": 70.5, "shear_modulus_GPa": 30.4, "young_modulus_GPa": 79.7, "poisson_ratio": 0.31, "elastically_stable": true, "elastic_constants_GPa": {"C11": 109, "C12": 51.2, "C13": 48.1, "C33": 121, "C44": 29.7}, "density_g_per_cm3": 4.72, "hydrostatic_bulk_modulus_GPa": 70.5, "bulk_modulus_bounds_GPa": [70.5, 70.5], "shear_modulus_bounds_GPa": [30.3, 30.5], "universal_anisotropy_index": 0.03, "bulk_over_shear_modulus": 2.32, "young_moduli_along_x_y_z_GPa": [78.8, 78.8, 92.1], "linear_compressibilities_along_x_y_z_per_TPa": [4.93, 4.93, 4.35], "longitudinal_sound_speed_km_per_s": 4.85, "transverse_sound_speed_km_per_s": 2.54, "mean_sound_speed_km_per_s": 2.84, "debye_temperature_K": 331, "minimum_lattice_thermal_conductivity_W_per_m_K": 0.85}, "structure": {"cell": {"a": 10.186, "c": 7.757}, "sites": [["Ba", "4f", "1/3", "2/3", 0.0001], ["Ba", "6h", 0.2597, 0.0193, 0.25], ["P", "6h", 0.0339, 0.6317, 0.25], ["O", "6h", 0.1194, 0.5417, 0.25], ["O", "6h", 0.4797, 0.3406, 0.25], ["O", "12i", 0.0812, 0.7339, 0.0881], ["F", "2a", 0, 0, 0.25]], "relaxed_in": "r²SCAN", "starting_structure": "a calculated one from the Materials Project"}, "ground_state": {"method": "r²SCAN", "program": "dft", "energy_above_hull_meV_per_atom": 0, "magnetic_order": "none"}, "notes_on_the_results": {"notes": ["The remaining notes are on the crystal's structure and ground state.", "The crystal's relaxation began in space group P6_3 with 42 atoms in the primitive cell, and ended within 0.03 Å of the higher symmetry of space group P6_3/m."]}, "run_times": {"this_property": ["r²SCAN relaxation in a fixed cell for the elastic constants, 5 runs (42 atoms, 36 k-points): from 22 s (1 step) to 93 s (5 steps) on 16 vCPUs (AMD EPYC), summing to 4.2 min."]}}